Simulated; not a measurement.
{"series": "Loss of F from BFₙ as a radical, in the gas", "what_changes": "the number of ligands, n", "about": "These values are gathered from the members' own records, and the series may have further members that aren't given here. A pair of members is compared in the methods that have both. The methods disagree on it if two put it in opposite orders, each by more than any stated margin, and it's otherwise too close to tell if one is within that margin. Signs are counted likewise. A percentage is null where the mean size is within the margin. Agreement between methods doesn't show that they're right.", "quantities": [{"quantity": "the reaction's enthalpy at 298 K, in kJ/mol", "methods_and_checks": ["Single points, in Gaussian bases, on PBE0-D3(BJ) structures, with shared vibrational and spin–orbit terms. CCSD(T) is in a triple-zeta basis, with MP2's correction to quadruple zeta. A member may never have been made. The check that follows covers only the members that are marked as within it. On 36 measured main-group bond enthalpies (nearly all to H, halogens or alkyls, and none of them to Ga or In), ωB97M-V is off by a mean of 10 kJ/mol (3.1%), and passes the marks that were set beforehand."], "members": [{"member": "BF3", "ωB97M-V": 712.7, "PBE0-D3(BJ)": 691.0, "r²SCAN-D4": 692.6, "ωB97M(2)": 705.4, "CCSD(T)": 710.5}, {"member": "BF", "ωB97M-V": 764.3, "PBE0-D3(BJ)": 744.1, "r²SCAN-D4": 748.9, "ωB97M(2)": 758.2, "CCSD(T)": 746.6}], "agreement": {"margin": 4.0, "all methods": {"on_each_member's_sign": {"agree": 2, "disagree": 0}, "on_each_pair's_order": {"agree": 1, "disagree": 0}}, "PBE0-D3(BJ) against ωB97M-V": {"on_each_member's_sign": {"agree": 2, "disagree": 0}, "on_each_pair's_order": {"agree": 1, "disagree": 0}, "mean_difference": -20.9, "mean_absolute_difference_as_percent_of_the_mean_size": 2.8, "mean_absolute_difference_in_changes_between_members_as_percent_of_their_mean_size": 2.9}, "r²SCAN-D4 against ωB97M-V": {"on_each_member's_sign": {"agree": 2, "disagree": 0}, "on_each_pair's_order": {"agree": 1, "disagree": 0}, "mean_difference": -17.8, "mean_absolute_difference_as_percent_of_the_mean_size": 2.4, "mean_absolute_difference_in_changes_between_members_as_percent_of_their_mean_size": 9.1}, "ωB97M(2) against ωB97M-V": {"on_each_member's_sign": {"agree": 2, "disagree": 0}, "on_each_pair's_order": {"agree": 1, "disagree": 0}, "mean_difference": -6.7, "mean_absolute_difference_as_percent_of_the_mean_size": 0.9, "mean_absolute_difference_in_changes_between_members_as_percent_of_their_mean_size": 2.3}, "CCSD(T) against ωB97M-V": {"on_each_member's_sign": {"agree": 2, "disagree": 0}, "on_each_pair's_order": {"agree": 1, "disagree": 0}, "mean_difference": -9.95, "mean_absolute_difference_as_percent_of_the_mean_size": 1.3, "mean_absolute_difference_in_changes_between_members_as_percent_of_their_mean_size": 30.0}}}, {"quantity": "the length of the bond that breaks, in Å", "methods_and_checks": ["Relaxed in PBE0-D3(BJ), in the DFT code. On 33 measured gas-phase bond lengths, PBE0-D3(BJ) is off by a mean of 0.009 Å (0.5%), and passes the marks that were set beforehand."], "members": [{"member": "BF3", "PBE0-D3(BJ)": 1.311}, {"member": "BF", "PBE0-D3(BJ)": 1.263}]}]}